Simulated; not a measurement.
{"formula": "Ti2MoAl3", "space_group": "Cmmm", "property": "orbital make-up of the electronic states", "method": {"name": "r²SCAN, with Löwdin's projections of the states", "program": "our DFT code", "known_error": "In our tests on 61 crystals, our DFT code and VASP agreed within 0.05 eV on a centre and 1 point on a share nine times in ten, but another choice of orbitals often changes a share by 10 to 60% of itself, and typically moves a centre by 0.1 eV, or by 0.3 for an early metal's d and 0.7 for a metal's p."}, "notes": ["Our DFT code projects the states on free atoms' orbitals, made orthogonal by Löwdin's method, and our own script averages over energy, so counts and shares are approximate.", "A shell's centre is the mean energy of the middle 80% of its filled states, over all its element's atoms, and its marks are the means around their 10% and 90% points. Its count includes its share of the bonds, so a formally empty shell has one too.", "Energies are from the Fermi level, and states are counted down to −17 eV. A shell may have gaps between its marks, so its centre is a mean and needn't be a level. Weight in a distant band can pull a mark far out, and the centre too.", "Densities of states are of both spins, and are converged to about 5%, except beside narrow peaks and in dips. Those at the Fermi level are averaged over about 0.1 eV, so beside a steep edge they take in its tail.", "The rest of the states lies in shells that aren't named, such as most elements' outer s, or in no orbital, as between the atoms. Most metals' empty p shells aren't projected on, so their neighbours' counts and shares take in part of that weight."], "caution": "The crystal's structure or ground state is in some doubt; see the notes after the results.", "structure": {"cell": {"a": 4.051, "b": 11.006, "c": 4.201}, "sites": [["Ti", "4i", 0, 0.3384, 0], ["Mo", "2a", 0, 0, 0], ["Al", "2c", 0.5, 0, 0.5], ["Al", "4j", 0, 0.1645, 0.5]], "relaxed_in": "r²SCAN", "starting_structure": "a calculated one from the Alexandria database"}, "values": {"filled_shells": {"Ti 3d": {"electrons_per_atom": 3.0, "centre_eV": -1.67, "lower_mark_eV": -4.2, "upper_mark_eV": -0.3}, "Mo 4d": {"electrons_per_atom": 5.5, "centre_eV": -2.23, "lower_mark_eV": -4.5, "upper_mark_eV": -0.7}, "Al 3p": {"electrons_per_atom": 2.3, "centre_eV": -3.41, "lower_mark_eV": -7.1, "upper_mark_eV": -1.1}}, "states_at_the_fermi_level_per_eV_per_atom": 0.57, "mean_states_per_eV_per_atom_in_ranges_from_the_fermi_level": {"−1.5 to 0 eV": 0.68, "−0.3 to 0 eV": 0.57, "0 to 0.3 eV": 0.61, "0 to 1.5 eV": 0.69}, "shares_at_the_fermi_level_percent": {"Ti 3d": 55, "Mo 4d": 22, "Al 3p": 12, "the rest": 11}, "states_at_the_fermi_level_per_eV_per_atom_of_its_element": {"Ti 3d": 0.94, "Mo 4d": 0.75, "Al 3p": 0.14}}, "ground_state": {"method": "r²SCAN", "program": "our DFT code", "energy_above_hull_meV_per_atom": 35, "magnetic_order": "ferrimagnetic", "kind_of_order_is_decided_in_this_method": false}, "notes_on_the_results": {"notes": ["Within 1.5 eV of the Fermi level the density of states, per eV and atom and averaged over about 0.1 eV, is highest (0.94) at −1.45 eV. Within 1.5 eV of the Fermi level it is lowest (0.52) at +0.35 eV.", "The remaining notes are on the crystal's structure and ground state.", "DFT often gives a metal weak moments that the real one lacks, so this one's may not be real."]}, "run_times": {"this_property": ["Our DFT code, r²SCAN single point with density of states (6 atoms, 9×9×9 k-mesh, 4,624-point k-mesh for the density of states, spin-polarised): 33 s on 16 vCPUs (AMD EPYC)."]}}